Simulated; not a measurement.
{"formula": "Mo3Ge", "space_group": "Pm-3n", "property": "surface energy and work function", "of": {"face": "(1 0 0)", "terminations": ["Mo, with Mo2Ge at 1.23 Å beneath it as cut", "Mo2Ge, with Mo at 1.23 Å beneath it as cut"]}, "method": {"name": "r²SCAN on a slab", "program": "dft", "known_error": "In our r²SCAN tests, work functions were 0.2 eV too low on average and up to 0.7 (37 faces of 16 crystals), and five elements' mean surface energies within 21% of measurement; compounds' are untested."}, "notes": ["The surface stress is rough: in our test on one face of a metal, it went from 0.8 to 1.9 N/m with the mesh and the thickness.", "The cut breaks 37.0 Mo–Mo (2.47 to 3.02 Å) and 24.6 Mo–Ge (2.76 Å) bonds per nm², for the two new faces together.", "The slab's two sides differ, so its energy and stress are their means, and any pair of numbers is in the order of the terminations.", "The slab is bare and stoichiometric. A learned potential (PET-OMat) chose its cut and starting positions, from which r²SCAN relaxed it, with its middle held. A reconstruction may have been missed, and no other thickness was tried."], "values": {"mean_surface_energy_J_per_m2": 2.58, "work_function_eV": [3.96, 4.53], "mean_tensile_surface_stress_averaged_over_directions_N_per_m": 2.6, "outer_atoms_move_out_from_slab_middle_A": [{"Mo": -0.16}, {"Mo": -0.22, "Ge": 0.04}]}, "structure": {"cell": {"a": 4.934}, "sites": [["Mo", "6c", 0.25, 0, 0.5], ["Ge", "2a", 0, 0, 0]], "relaxed_in": "r²SCAN", "starting_structure": "a calculated one from the Materials Project", "slab": {"atoms": 24, "thickness_A": 14.8, "surface_cell": {"a": 4.93, "b": 4.93, "gamma": 90.0}}}, "ground_state": {"method": "r²SCAN", "program": "dft", "energy_above_hull_meV_per_atom": 0, "magnetic_order": "none"}, "notes_on_the_results": {"notes": ["Another cut of this face gives 2.48 J/m²."]}, "run_times": {"this_property": ["The learned potential PET-OMat, screening and relaxations of candidate slabs, 3 runs (at most 112 atoms): from 31 s (1 face) to 2.4 min (8 faces) on 16 vCPUs (AMD EPYC), summing to 3.9 min.", "r²SCAN relaxation in a fixed cell, 5 runs (cell with vacuum): from 1.9 min (24 atoms, 64 k-points, 5 steps) to 7.8 min (48 atoms, 30 k-points, 5 steps) on 16 vCPUs, summing to 20 min.", "r²SCAN single point (48 atoms, 56 k-points, cell with vacuum): 9 s on one H100 GPU.", "r²SCAN single point, 4 runs: from 30 s (8 atoms, 1,694 k-points) to 6.9 min (8 atoms, 1,848 k-points) on 4 vCPUs, summing to 10 min.", "r²SCAN single point, 4 runs (cell with vacuum): from 36 s (24 atoms, 88 k-points) to 85 s (48 atoms, 64 k-points) on 16 vCPUs (AMD EPYC), summing to 3.3 min.", "Together these used 7.8 vCPU-hours and 9 s of an H100.", "These runs were for 5 cuts of its faces together."]}}